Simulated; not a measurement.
{"formula": "La3Mg2Zn", "space_group": "Cmmm", "property": "orbital make-up of the electronic states", "method": {"name": "r²SCAN, with Löwdin's projections of the states", "program": "our DFT code", "known_error": "In our tests on 61 crystals, our DFT code and VASP agreed within 0.05 eV on a centre and 1 point on a share nine times in ten, but another choice of orbitals often changes a share by 10 to 60% of itself, and typically moves a centre by 0.1 eV, or by 0.3 for an early metal's d and 0.7 for a metal's p."}, "notes": ["Our DFT code projects the states on free atoms' orbitals, made orthogonal by Löwdin's method, and our own script averages over energy, so counts and shares are approximate.", "A shell's centre is the mean energy of the middle 80% of its filled states, over all its element's atoms, and its marks are the means around their 10% and 90% points. Its count includes its share of the bonds, so a formally empty shell has one too.", "In our tests against measurement (in arXiv:1505.05245 and arXiv:2007.11150), r²SCAN put the d states of Zn and Cd 1.6 to 3.2 eV too high.", "Energies are from the Fermi level, and states are counted down to −12 eV, or −17 for La 5d and Zn 3d. A shell may have gaps between its marks, so its centre is a mean and needn't be a level. Weight in a distant band can pull a mark far out, and the centre too.", "Densities of states are of both spins, and are converged to about 5%, except beside narrow peaks and in dips. Those at the Fermi level are averaged over about 0.1 eV, so beside a steep edge they take in its tail.", "The rest of the states lies in shells that aren't named, such as most elements' outer s, or in no orbital, as between the atoms. Most metals' empty p shells aren't projected on, so their neighbours' counts and shares take in part of that weight.", "The d shell of La is wide enough to take in part of the neighbours' states, so its weight in the filled states and at the Fermi level can be too high.", "The f shell of La is empty in the free atom, so its count is mixed in from other states, and its weight in the filled states and at the Fermi level depends much on the projection."], "caution": "The crystal's structure or ground state is in some doubt; see the notes after the results.", "values": {"filled_shells": {"La 5d": {"electrons_per_atom": 2.7, "centre_eV": -1.22, "lower_mark_eV": -3.3, "upper_mark_eV": -0.2}, "La 4f": {"electrons_per_atom": 0.1, "centre_eV": -0.72, "lower_mark_eV": -2.4, "upper_mark_eV": -0.1}, "Zn 3d": {"electrons_per_atom": 9.9, "centre_eV": -7.09, "lower_mark_eV": -7.1, "upper_mark_eV": -7.0}}, "states_at_the_fermi_level_per_eV_per_atom": 1.04, "mean_states_per_eV_per_atom_in_ranges_from_the_fermi_level": {"−1.5 to 0 eV": 0.9, "−0.3 to 0 eV": 0.86, "0 to 0.3 eV": 1.15, "0 to 1.5 eV": 1.12}, "shares_at_the_fermi_level_percent": {"La 5d": 76, "La 4f": 6, "the rest": 17}, "states_at_the_fermi_level_per_eV_per_atom_of_its_element": {"La 5d": 1.57, "La 4f": 0.13, "Zn 3d": 0.022}}, "structure": {"cell": {"a": 5.518, "b": 16.62, "c": 3.874}, "sites": [["La", "2a", 0, 0, 0], ["La", "4i", 0, 0.3454, 0], ["Mg", "4j", 0, 0.177, 0.5], ["Zn", "2c", 0.5, 0, 0.5]], "relaxed_in": "r²SCAN", "starting_structure": "a calculated one from the Alexandria database"}, "ground_state": {"method": "r²SCAN", "program": "our DFT code", "energy_above_hull_meV_per_atom": 11, "magnetic_order": "none"}, "notes_on_the_results": {"notes": ["Within 1.5 eV of the Fermi level the density of states, per eV and atom and averaged over about 0.1 eV, is highest (1.87) at the upper end of that range. Within 1.5 eV of the Fermi level it is lowest (0.26) at +0.60 eV.", "The remaining notes are on the crystal's structure and ground state.", "Another structure of this formula, one from Alexandria in space group P4/mmm, lies 7 meV per atom below the crystal."]}, "run_times": {"this_property": ["Our DFT code, r²SCAN single point with density of states (6 atoms, 441 k-points, 2,873-point k-mesh for the density of states): 23 s on 16 vCPUs (AMD EPYC)."]}}